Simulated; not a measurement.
{"kind": "the pinning of a ferroelectric domain wall by a point defect", "material": "ZrO₂", "phase": "the polar orthorhombic phase (Pca2₁), with its long axis a, its polar and spacer layers of oxygen stacked along b, and its polar axis c. Its non-polar parent is taken as the cubic fluorite", "condition": "on its own relaxed lattice", "wall": "180° wall on (100), with the tetragonal pattern kept and the polar layers in register", "domains": "B is A under the operation (−a,b,−c) about a cation's site of the cubic fluorite. The tetragonal pattern is the oxygen columns' alternating shift along a.", "route": "As the wall moves, each oxygen stays within its own tetrahedron of cations.", "defect": "La in place of Zr paired with a vacancy of O, with a charge of +1", "site": "at (0, 0, 0) and (0.25, −0.25, 0.25) of the non-polar parent's cell. The oxygen's site has 3 cation neighbours in A and 3 in B", "method": "Plane-wave PAW DFT at 0 K, with no applied field and no zero-point energy, in our DFT code, whose builds are named with the runs below. The main method is r²SCAN+rVV10, on whose forces the structures were relaxed. The periodic cell has 192 sites and two walls, and is 42 Å long. Its vectors are held at the clean cell's, midway through a step. The defect repeats every 7.2 Å along the wall, one to 51 Å², and every energy is for that area. A uniform background balances its charge, with no correction. Its images make a charged sheet, whose field can attract a wall that is more polarisable than a domain. One wall was put at 6 places, 2.6 Å apart. At each, the defect began on its own site, wherever the switching had carried that, and its diffusion wasn't searched. Deep in a domain the defect lies 12.5 Å or more from either wall. Each time DFT relaxed it, the learned potential PET-MAD then relaxed 11 shaken copies, and DFT tried the lowest other forms that it found, and those from the wall's other places, if any. PET-MAD also relaxed up to 26 starts each time with one nearby oxygen moved by about 1 Å. DFT tried up to three low forms from those, and any like forms from the other places, short of a hop, which lowered none of the structures. Switching carries one part of the defect along, and a wall that leaves it behind wasn't calculated. A wall's stated distance leaves out any slide or lean of under a fifth of a step. At its lowest place, the host's moves and any empty site count from a clean cell whose wall lies only about there, which can shift them by 0.1 Å or more. A climbing elastic band joins each place to the next. It began on the clean wall's path, and on another too where PET-MAD found a lower one from other orders of the moving rows. The values in r²SCAN, PBEsol, LDA and HSE06 are single points on the main method's structures, stretched to each one's own lattice, which tend to agree better than separate relaxations would. Our DFT code's energies are on a shifted 2×2×1 k-mesh, at a cutoff of 540 eV (510 in HSE06). Its search for lower electronic states was on for each of those points, which were closed shells, without spin.", "numerical_checks": "For 55 cases in AlN, GaN and ZnO, a cell of 1.5 or 2 times the area, with longer columns, changed 54 bindings by 0.012 eV on average (7% of their mean size, and 0.15 eV at most, though some under 0.04 eV rose by half or more), and one by 0.22 eV, or 46% (GaN's N vacancy with a charge of +3, which took another form in the wider cell). But the barrier through the defect, less the clean wall's, fell in 46 of the 47 that have one, on average by about 100% of its mean size, and in nine enough to change its sign. For three defects in PbTiO₃, at 2.25 times the area, those two changes were 27% and 87%. For six at HfO₂'s Pbca wall, at twice the area, they were 7% and 104%, and for a charged vacancy the second changed sign. At another of HfO₂'s (010) walls three bindings fell by 8 to 38%, most for a charged vacancy that had held the wall partway through a step. So barriers, and such bindings, hold only for the cell that is named. Other walls of fluorites, and the niobates, hadn't been compared so. In 16 cases VASP's bindings on the same structures differed by 4% on average. Three times as many shaken copies changed none of 15 defects in AlN, HfO₂ and PbTiO₃ by over 1 meV, but shakes can miss a lower form altogether. Only fluorites can have had such starts, and the method says if they did. ", "lab_check": "No measured wall energy, barrier or binding energy was found for HfO₂ or ZrO₂, so these values are unchecked. Of the first twelve 180° walls calculated in Hf₀.₅Zr₀.₅O₂, the main method's lowest is the one that is locally Pbca, which is the one that has been imaged (PMC8814215). That is a weak test, since earlier calculations agree. A preprint's line scans find more La at two of HfO₂'s walls than in the domains (arXiv:2603.15041), and our mark, set beforehand, was that La paired with a vacancy binds by over 0.05 eV at more than half of the walls. It does so at four of the six that were calculated, one of them by only 0.07 eV, and the other two give no binding, since the vacancy hops. That too is weak, as it tests only a sign, and our rule for telling a hop was settled after those runs.", "doubts": ["A free wall's step shifts one domain by 0.6 Å against the other. The fixed cell hinders that, which favours places midway through a step.", "Some of these results are doubtful; see the notes after them."], "frame": "The wall lies in the xy plane, with the domain A above it and B below, and a step moves it upwards, so that B grows. From the non-polar parent, A's cations are shifted against its anions towards +x, and B's towards −x, and at a 90° wall both towards +z as well. A row is a line of atoms along x.", "energy_deep_in_B_less_that_deep_in_A_eV": {"r²SCAN+rVV10": 0.466, "r²SCAN": 0.398, "PBEsol": 0.399, "LDA": 0.483, "HSE06": 0.355}, "clean_wall's_barrier_eV": {"r²SCAN+rVV10": 0.171, "r²SCAN": 0.182, "PBEsol": 0.198, "LDA": 0.186, "HSE06": 0.21}, "as_the_wall_passes": {"energies_eV": {"r²SCAN+rVV10": [0.0, -0.001, 0.116, -0.792, -0.058, -0.09, 0.036, 0.036, 0.038, -0.276, -0.039, -0.082, 0.466], "r²SCAN": [0.0, -0.004, 0.082, -0.742, -0.023, -0.064, 0.061, 0.061, 0.069, -0.25, 0.01, -0.043, 0.398], "PBEsol": [0.0, -0.008, 0.097, -0.724, -0.03, -0.064, 0.07, 0.063, 0.072, -0.205, 0.009, -0.029, 0.399], "LDA": [0.0, -0.009, 0.115, -0.872, -0.107, -0.119, 0.044, 0.04, 0.047, -0.193, -0.096, -0.083, 0.483], "HSE06": [0.0, -0.009, 0.036, -0.794, -0.025, -0.068, 0.078, 0.076, 0.091, -0.227, 0.006, -0.026, 0.355]}}, "in_r²SCAN+rVV10": {"clean_wall_energy_mJ_per_m2": 215, "single_domain": {"lattice_Å": {"a": 5.271, "b": 5.06, "c": 5.083}, "change_of_polarisation_as_the_wall_passes_by_Berry_phases_µC_per_cm2": 107.4}, "deep_in_A": {"La in place of Zr": {"distances_to_the_nearest_counter_ions_Å": [2.19, 2.23, 2.41, 2.41, 2.44, 2.45, 2.96, 3.14], "Bader_charge": 2.11}, "a vacancy of O": {"distances_of_the_nearest_counter_ions_from_the_empty_site_Å": [2.27, 2.27, 2.31, 3.28]}, "from_the_first_part_to_the_second_Å": [0.78, -0.92, 1.93], "furthest_move_of_a_host_atom": "O, by 0.39 Å"}, "deep_in_B": {"La in place of Zr": {"distances_to_the_nearest_counter_ions_Å": [2.23, 2.33, 2.36, 2.37, 2.37, 2.45, 2.46, 3.24], "Bader_charge": 2.13}, "a vacancy of O": {"distances_of_the_nearest_counter_ions_from_the_empty_site_Å": [2.27, 2.36, 2.41, 3.22]}, "from_the_first_part_to_the_second_Å": [1.84, -1.63, 2.07], "furthest_move_of_a_host_atom": "O, by 0.38 Å"}, "at_the_lowest_of_the_wall's_places": {"note": "The defect has left its named site here."}}, "from_the_last_filled_level_to_the_first_empty_one_on_the_k-mesh_deep_in_A_deep_in_B_and_at_the_lowest_place_eV": {"about": "The charged sheet bends the bands across this cell, which can narrow these by 1 eV or more, and in a squat cell its images can widen them. So they're neither the crystal's gap nor a lone defect's level.", "r²SCAN+rVV10": [2.85, 2.83, 3.99], "HSE06": [3.89, 3.85, 5.1], "with_the_walls_and_no_defect": {"r²SCAN+rVV10": 4.37, "HSE06": 5.52}}, "structure_in_r²SCAN+rVV10": {"about": "The atoms within 3.9 Å of the first-named part of the defect at the lowest of the wall's places, in Å from it. It has hopped there, and a vacancy's centre is still its old site.", "atoms": ["La 0.000 0.000 0.000", "O -1.291 -1.542 1.171", "O -1.562 1.198 -1.350", "O 1.359 1.459 1.353", "O 1.630 -1.216 -1.298", "O 1.174 1.518 -1.538", "O -1.364 1.397 1.499", "O 1.451 -1.300 1.517", "O -1.246 -1.442 -1.614", "Zr 2.603 2.405 -0.050", "Zr 2.420 -2.627 -0.062", "Zr 2.272 0.166 -2.759", "Zr -0.294 2.492 -2.576", "Zr -2.663 2.433 -0.062", "O -3.403 -0.985 -0.742", "O -0.904 3.440 -0.700", "Zr -2.480 -2.655 -0.050", "Zr 2.457 0.024 2.704", "Zr -2.614 0.043 2.562", "Zr -2.618 -0.103 -2.600", "Zr 0.047 2.415 2.819", "Zr -0.056 -2.618 -2.676", "Zr -0.103 -2.626 2.704", "O 0.786 -1.041 -3.628"]}, "notes_on_the_results": {"doubts": ["In 2 of the 13 states, which are marked below, an atom has entered the vacancy's cage of counter-ions or gone over halfway to its site, or lies over 1.8 Å off the clean wall's path. Their energies include that hop, so no binding, barrier or difference between the domains is given that would rest on them.", "In 1 of the 8 relaxed structures, which are marked below, a host atom lies over 1 Å from its place in the clean cell, so the defect has changed its form there. Any value that rests on them includes that change, which in so narrow a cell can take in a whole layer of oxygen. Such a layer can be half reversed, so the wall's stated distances are then only nominal, a lower form at one place may have been refused as another's, and one step's barrier isn't like for like with other defects'.", "Deep in A the search also found a form that is 0.18 eV lower in r²SCAN+rVV10. It isn't counted, since an atom had hopped or too much of the host had moved, so the form that is counted is only metastable.", "From 4 of its places all or part of the flat wall leant or moved, as it relaxed or in the search for lower forms.", "The clean barrier in this cell is 16% below that of the same wall in its narrowest cell, for equal areas.", "Band 3 passes a form that lies at least 371 meV below both its ends (75% of its height), which the values leave out.", "Band 5 passes a form that lies at least 425 meV below both its ends (64% of its height), which the values leave out.", "Band 3 has a well on its way. Between its images the highest climbs, upwards and downwards, are 0.50 and 0.37 eV in r²SCAN+rVV10, while the other values count only its top and its ends.", "Band 5 has a well on its way. Between its images the highest climbs, upwards and downwards, are 0.66 and 0.55 eV in r²SCAN+rVV10, while the other values count only its top and its ends."]}, "run_times": ["r²SCAN+rVV10 relaxation of the unit cell in our DFT code, with starts or steps proposed by the learned potential PET-MAD, and its Berry phases (12 atoms): 42 s on 8 vCPUs (AMD EPYC).", "r²SCAN+rVV10 relaxations and elastic bands of a clean wall in our DFT code, with starts or steps proposed by the learned potential PET-MAD and a rough term for long-range fields (96 atoms): 1,447 s on 16 vCPUs (Intel Xeon).", "r²SCAN+rVV10 single points in our DFT code, with a search for lower electronic states, 3 runs (96 to 192 atoms): 951 to 2,100 s each on 16 vCPUs (AMD EPYC, Intel Xeon).", "r²SCAN+rVV10 relaxations and elastic bands of the clean wall in the defect's cell, in our DFT code, with starts or steps proposed by the learned potential PET-MAD (192 atoms): 2,774 s on 32 vCPUs (Intel Xeon).", "r²SCAN+rVV10 relaxations of the defect with the wall at one place, in our DFT code, with starts or steps proposed by the learned potential PET-MAD, 8 runs (191 atoms): 301 to 1,138 s each on 16 vCPUs (AMD EPYC, Intel Xeon).", "r²SCAN+rVV10 relaxations in our DFT code, where the defect's forms at the wall's places differed, from each other's, 2 runs (191 atoms): 2,708 to 2,905 s each on 16 vCPUs (AMD EPYC, Intel Xeon).", "a search by the learned potential PET-MAD for forms of the defect with one anion moved far, and r²SCAN+rVV10 relaxations in our DFT code of any low ones, 8 runs (191 atoms): 263 to 1,620 s each on 16 vCPUs (AMD EPYC, Intel Xeon).", "r²SCAN+rVV10 elastic bands of one step of the wall, in our DFT code, with starts or steps proposed by the learned potential PET-MAD, 5 runs (191 atoms): 1,133 to 4,758 s each on 16 vCPUs (AMD EPYC, Intel Xeon).", "r²SCAN relaxation of the unit cell in our DFT code, with starts or steps proposed by the learned potential PET-MAD, and its Berry phases (12 atoms): 49 s on 8 vCPUs (AMD EPYC).", "r²SCAN single points in our DFT code, with a search for lower electronic states, 2 runs (191 to 192 atoms): 1,492 to 2,334 s each on 16 vCPUs (AMD EPYC, Intel Xeon).", "PBEsol relaxation of the unit cell in our DFT code, with starts or steps proposed by the learned potential PET-MAD, and its Berry phases (12 atoms): 51 s on 8 vCPUs (AMD EPYC).", "PBEsol single points in our DFT code, with a search for lower electronic states, 2 runs (191 to 192 atoms): 254 to 905 s each on 16 vCPUs (AMD EPYC, Intel Xeon).", "LDA relaxation of the unit cell in our DFT code, with starts or steps proposed by the learned potential PET-MAD, and its Berry phases (12 atoms): 42 s on 8 vCPUs (AMD EPYC).", "LDA single points in our DFT code, with a search for lower electronic states, 2 runs (191 to 192 atoms): 727 to 853 s each on 16 vCPUs (Intel Xeon).", "HSE06 relaxation of the unit cell in our DFT code, with starts or steps proposed by the learned potential PET-MAD (12 atoms): 51 s on 8 vCPUs (AMD EPYC).", "HSE06 single points in our DFT code, with a search for lower electronic states (192 atoms): 2,935 s on 32 vCPUs (AMD EPYC).", "HSE06 single points in our DFT code, with a search for lower electronic states (191 atoms): 250 s on one H100."]}